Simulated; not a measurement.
{"formula": "PbO", "space_group": "Aem2", "property": "relaxed structure and formation energy", "method": {"name": "r²SCAN+rVV10", "program": "dft", "known_error": "On layered crystals in our tests, it missed measured formation enthalpies by 0.08 eV per atom and volumes by 1.9% on average. Its competing phases and elements may have used any of our builds. Put on one zero, their energies agreed within 0.13 meV per atom in nine of ten, but about one magnetic run in fifty ended in another state."}, "notes": ["The values with spin–orbit coupling rest on a further run, with no atom moved. All the others leave it out. In our tests on four compounds of Pb, formation energies lay 0.12 eV per atom below measured enthalpies on average without the coupling, and 0.03 below with it.", "The hull is built from a list of measured and predicted phases of these elements, in the same method. Most of those were relaxed by a learned potential and then loosely by DFT, which in a few left the potential's cell as it was.", "Without spin–orbit coupling, which lowers free atoms of Tl, Pb, Bi and Po, the cohesive energy is too high.", "The formation energy is relative to fcc Pb and O₂ molecules.", "The gap in r²SCAN+rVV10 is typically 20 to 30% too narrow, by our tests.", "With spin–orbit coupling a gap in r²SCAN+rVV10 is usually too narrow, so it needn't be nearer the real one than the gap without."], "values": {"formation_energy_eV_per_atom": -1.236, "energy_above_hull_meV_per_atom": 36, "cohesive_energy_eV_per_atom": 4.21, "band_gap_eV": 2.06, "gap_is_direct": false, "least_direct_gap_eV": 2.31, "density_g_per_cm3": 9.91, "volume_Å3_per_atom": 18.7, "magnetic_order": "none", "formation_energy_with_spin_orbit_eV_per_atom": -1.116, "band_gap_with_spin_orbit_eV": 1.87, "least_direct_gap_with_spin_orbit_eV": 2.1, "dimensions_of_bonding": 2, "is_polar": true, "nearest_neighbours_Å": {"Pb–O": 2.22}, "neighbours": {"Pb": "5 O (4 at 2.22 to 2.52 and 1 at 2.88 Å)", "O": "5 Pb (4 at 2.22 to 2.52 and 1 at 2.88 Å)"}, "shortest_distances_of_other_pairs_Å": {"Pb–Pb": 3.52}, "lowest_mixture_of_other_formulas": [{"formula": "Pb5O6", "space_group": "P2_1/c", "share_of_atoms": 0.917, "formation_energy_eV_per_atom": -1.172, "structure_is_by_analogy": true}, {"formula": "Pb", "share_of_atoms": 0.083}], "energy_above_that_mixture_meV_per_atom": -161}, "measured": ["Measured on PbO (phase not stated): band gap 1.9 eV (298 K).", "Measured on PbO (litharge (α, tetragonal), P4/nmm): band gap 1.9 eV.", "Measured on PbO (phase not stated): cohesive energy 661.5 kJ/mol, or 3.428 eV per atom (298 K).", "Measured on PbO (phase not stated): cohesive energy 662 kJ/mol, or 3.43 eV per atom (heats of formation).", "Measured on PbO (red, P4/nmm): cohesive energy 3.4214 eV per atom (0 K).", "Measured on PbO (phase not stated): density 9.53 g/cm³.", "Measured on PbO (phase not stated): density 9.53 g/cm³ (specific gravity; yellow lead oxide, sold as litharge).", "Measured on PbO (litharge, P4/nmm): density 9.334 g/cm³ (300 K, X-ray cell volume).", "Measured on PbO (litharge, P4/nmm): formation enthalpy -51.5 kcal/mol (298 K).", "Measured on PbO (α, red, tetragonal, P4/nmm): formation enthalpy -218.99 kJ/mol (298.15 K).", "Measured on PbO (litharge (red), P4/nmm): formation enthalpy -219 kJ/mol, or -1.135 eV/atom (298.15 K).", "Measured on PbO (P4/nmm): smallest direct gap 2.84 eV (300 K, optical absorption).", "Measured on PbO (P4/nmm): volume 19.64 Å³/atom (diffraction).", "Measured on PbO (P4/nmm): volume 19.68 Å³/atom (77 K, diffraction).", "Measured on PbO (P4/nmm): volume 19.83 Å³/atom (295 K, diffraction)."], "structure": {"cell": {"a": 6.057, "b": 4.871, "c": 5.07}, "sites": [["Pb", "4c", 0.229, 0.25, 0], ["O", "4c", 0.1344, 0.25, 0.4441]], "relaxed_in": "r²SCAN+rVV10", "before_relaxation": {"source": "a calculated one from the Open Quantum Materials Database", "space_group": "C2", "cell": {"a": 4.941, "b": 5.031, "c": 6.672, "beta": 101.7}, "sites": [["Pb", "4c", 0.1898, 0, 0.2858], ["O", "4c", 0.2146, 0.5358, 0.3697]]}}, "notes_on_the_results": {"notes": ["DFT reaches this structure both by itself and after a learned potential has taken the relaxation's first steps. No distortion of lower symmetry was looked for, except any that an order of spins or orbitals brings, so the crystal may be unstable against one.", "The crystal's relaxation began in space group C2 with 4 atoms in the primitive cell, and ended within 0.03 Å of the higher symmetry of space group Aem2.", "Through its 5 O, Pb shares edges with 8 Pb, and corners with 4 Pb (Pb–O–Pb 151 to 154°).", "The strongest bonds, judged by their lengths, form layers, and the shortest contact between those is Pb–O at 3.87 Å.", "The crystal lies 36 meV per atom above another structure of this formula, a measured one (COD 9012701) in space group P4/nmm. That structure has a formation energy of −1.271 eV per atom and 19.9 Å³ per atom, and is listed with 4 atoms in its primitive cell. On its own mesh of k-points, that structure's gap is 1.6 eV in r²SCAN+rVV10.", "No moments survive from a start with parallel spins.", "The band gap is indirect, from Γ to a point near k = (0.5, 0.39, 0.39). The least direct gap lies at a point near k = (0.5, 0.37, 0.39). Here k is in the reciprocal axes of the conventional cell."]}, "run_times": {"relaxation_and_ground_state": ["The learned potential PET-MAD, first guess at the structure, which DFT may not use (4 atoms): 9 s on 4 vCPUs (AMD EPYC).", "r²SCAN+rVV10 single point, 3 runs (4 atoms): from 6 s (96 k-points) to 7 s (120 k-points, spin-polarised) on 4 vCPUs (AMD EPYC), summing to 20 s.", "r²SCAN+rVV10 relaxation, 4 runs (4 atoms): from 12 s (128 k-points, 3 steps) to 18 s (128 k-points, 8 steps) on 4 vCPUs (AMD EPYC), summing to 54 s.", "r²SCAN+rVV10 relaxation (4 atoms, 486 k-points, 6 steps): 11 s on 16 vCPUs (AMD EPYC).", "r²SCAN+rVV10 single point with band energies, 3 runs (4 atoms, 128 k-points): from 7 s (bands at 35 k-points) to 18 s (bands at 220 k-points) on 4 vCPUs (AMD EPYC), summing to 32 s.", "r²SCAN+rVV10+SOC single point with band energies (4 atoms, 96 k-points, bands at 14 k-points): 13 s on 4 vCPUs (AMD EPYC).", "r²SCAN+rVV10+SOC single point with band energies (4 atoms, 96 k-points, with a search for the band edges over many further k-points): 8 s on 16 vCPUs (AMD EPYC).", "Together these used 14 vCPU-minutes."]}}